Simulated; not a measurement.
{"formula": "HfZr3BN3", "space_group": "Pm-3m", "property": "orbital make-up of the electronic states", "method": {"name": "r²SCAN, with Löwdin's projections of the states", "program": "our DFT code", "known_error": "In our tests on 61 crystals, our DFT code and VASP agreed within 0.05 eV on a centre and 1 point on a share nine times in ten, but another choice of orbitals often changes a share by 10 to 60% of itself, and typically moves a centre by 0.1 eV, or by 0.3 for an early metal's d and 0.7 for a metal's p."}, "notes": ["Our DFT code projects the states on free atoms' orbitals, made orthogonal by Löwdin's method, and our own script averages over energy, so counts and shares are approximate.", "A shell's centre is the mean energy of the middle 80% of its filled states, over all its element's atoms, and its marks are the means around their 10% and 90% points. Its count includes its share of the bonds, so a formally empty shell has one too.", "What a shell has below the lowest energy that is counted, as in the 2s bands of N, O and F, is left out, so its count can be short.", "Energies are from the Fermi level, and states are counted down to −12 eV. A shell may have gaps between its marks, so its centre is a mean and needn't be a level. Weight in a distant band can pull a mark far out, and the centre too.", "Densities of states are of both spins, and are converged to about 5%, except beside narrow peaks and in dips. Those at the Fermi level are averaged over about 0.1 eV, so beside a steep edge they take in its tail.", "The rest of the states lies in shells that aren't named, such as most elements' outer s, or in no orbital, as between the atoms. Most metals' empty p shells aren't projected on, so their neighbours' counts and shares take in part of that weight.", "These states are calculated without spin–orbit coupling, which would split Hf 5d."], "values": {"filled_shells": {"Hf 5d": {"electrons_per_atom": 2.3, "centre_eV": -4.39, "lower_mark_eV": -6.5, "upper_mark_eV": -0.6}, "Zr 4d": {"electrons_per_atom": 2.6, "centre_eV": -3.81, "lower_mark_eV": -6.8, "upper_mark_eV": -1.1}, "B 2p": {"electrons_per_atom": 2.5, "centre_eV": -2.73, "lower_mark_eV": -4.6, "upper_mark_eV": -1.2}, "N 2p": {"electrons_per_atom": 4.1, "centre_eV": -5.01, "lower_mark_eV": -6.4, "upper_mark_eV": -3.5}}, "states_at_the_fermi_level_per_eV_per_atom": 0.29, "mean_states_per_eV_per_atom_in_ranges_from_the_fermi_level": {"−1.5 to 0 eV": 0.17, "−0.3 to 0 eV": 0.3, "0 to 0.3 eV": 0.28, "0 to 1.5 eV": 0.33}, "shares_at_the_fermi_level_percent": {"Zr 4d": 47, "Hf 5d": 22, "B 2p": 13, "N 2p": 13, "the rest": 4}, "states_at_the_fermi_level_per_eV_per_atom_of_its_element": {"Hf 5d": 0.52, "Zr 4d": 0.36, "B 2p": 0.31, "N 2p": 0.097}}, "structure": {"cell": {"a": 4.641}, "sites": [["Hf", "1a", 0, 0, 0], ["Zr", "3c", 0, 0.5, 0.5], ["B", "1b", 0.5, 0.5, 0.5], ["N", "3d", 0.5, 0, 0]], "relaxed_in": "r²SCAN", "starting_structure": "a calculated one, made by putting other elements into a structure from the Materials Project or the Crystallography Open Database and relaxing it with the learned potential PET-OMat"}, "ground_state": {"method": "r²SCAN", "program": "our DFT code", "energy_above_hull_meV_per_atom": 46, "magnetic_order": "none"}, "notes_on_the_results": {"notes": ["Within 1.5 eV of the Fermi level the density of states, per eV and atom and averaged over about 0.1 eV, is highest (0.45) at the upper end of that range. Within 1.5 eV of the Fermi level it is lowest (0.11) at the lower end of that range."]}, "run_times": {"this_property": ["Our DFT code, r²SCAN single point with density of states (8 atoms, 8×8×8 k-mesh, 14×14×14 k-mesh for the density of states): 17 s on 4 vCPUs (AMD EPYC)."]}}